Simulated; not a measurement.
{"formula": "LaTmS3", "space_group": "Pnma", "property": "effective masses", "method": {"name": "r²SCAN without spin–orbit coupling or phonons, as the bare bands' conductivity masses, averaged over each edge's carriers at 300 K", "program": "Our DFT code and BoltzTraP2 26.3.1", "known_error": "We have no test with 4f electrons in the core, and in our tests against HSE06 with spin–orbit coupling, r²SCAN's mean masses were 8% off for the electrons of 12 semiconductors and 13% off for the holes of nine, which were mostly too light."}, "notes": ["A carrier's mass is the harmonic mean over directions.", "The distance to the next band is the least at one k-point, among the states within 0.1 eV of the edge.", "A density-of-states mass gives the effective density of states at 300 K, and can lie under the conductivity mass where a band isn't parabolic.", "Real 4f levels, which are left out, can lie within the gap, and then take the place of a band edge.", "The remaining notes are on the crystal's structure and ground state.", "Tm is calculated as trivalent, with its 4f electrons held in the core, so their moment and levels are left out. Its PAW file is pslibrary's, regenerated with an added f projector that was set by agreement with VASP.", "Tm's empty 4f level may really lie below the conduction band, and narrow the gap.", "The gap in r²SCAN is typically 20 to 30% too narrow, by our tests."], "values": {"electron_mass_mₑ": 0.48, "electron_masses_by_direction_mₑ": {"along b": 0.38, "along a": 0.53, "along c": 0.56}, "electron_density_of_states_mass_mₑ": 0.47, "effective_density_of_conduction_states_at_300_K_per_cm3": 8.2e+18, "conduction_bottom_at": "Γ", "distance_to_the_next_conduction_band_eV": 0.13, "hole_mass_mₑ": 1.5, "hole_masses_by_direction_mₑ": {"along a": 1.1, "along b": 1.5, "along c": 2.9}, "hole_density_of_states_mass_mₑ": 1.4, "effective_density_of_valence_states_at_300_K_per_cm3": 4.1e+19, "valence_top_at": "Γ", "distance_to_the_next_valence_band_eV": 0.0}, "structure": {"cell": {"a": 16.438, "b": 3.994, "c": 21.442}, "sites": [["La", "4c", 0.1573, 0.25, 0.2458], ["La", "4c", 0.1934, 0.25, 0.9202], ["La", "4c", 0.3295, 0.25, 0.0869], ["Tm", "4c", 0.0655, 0.25, 0.4205], ["Tm", "4c", 0.0953, 0.25, 0.7492], ["Tm", "4c", 0.4431, 0.25, 0.5687], ["S", "4c", 0.0422, 0.25, 0.5522], ["S", "4c", 0.1582, 0.25, 0.0624], ["S", "4c", 0.2082, 0.25, 0.4819], ["S", "4c", 0.2307, 0.25, 0.6786], ["S", "4c", 0.3242, 0.25, 0.3146], ["S", "4c", 0.3549, 0.25, 0.8516], ["S", "4c", 0.4415, 0.25, 0.4424], ["S", "4c", 0.4505, 0.25, 0.6921], ["S", "4c", 0.464, 0.25, 0.1825]], "relaxed_in": "r²SCAN", "starting_structure": "a measured one from the Crystallography Open Database"}, "ground_state": {"method": "r²SCAN", "program": "our DFT code", "energy_above_hull_meV_per_atom": 0, "magnetic_order_without_4f_moments": "none"}, "run_times": {"this_property": ["Our DFT code, r²SCAN single point with band energies, 6 runs (60 atoms, 8 k-points): from 48 s (bands at 19 k-points) to 4.9 min (bands at 320 k-points) on 16 vCPUs, summing to 16 min.", "BoltzTraP2, band interpolation and Boltzmann transport (60 atoms, 12 bands, 166 irreducible k-points): 5 s on 4 vCPUs (Intel Xeon).", "Together these used 4.2 vCPU-hours."]}}